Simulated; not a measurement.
{"formula": "TiRuTe", "space_group": "F-43m", "property": "elastic stiffness", "method": {"name": "r²SCAN, from the stresses under strains of about 1% with the atoms relaxed, at 0 K", "program": "dft", "known_error": "In our tests of r²SCAN on semiconductors and insulators without moments, the bulk modulus was typically 6% from the measured one (167 crystals), and the shear modulus 4%, mostly too high (57)."}, "notes": ["The constants are the independent ones, in Voigt's notation.", "The first three moduli are a polycrystal's, as Hill's means of Reuss's and Voigt's bounds, and they give the sound speeds and the Debye temperature. The hydrostatic bulk modulus is a single crystal's, in the limit of zero pressure. The minimum conductivity is Cahill's estimate of what vibrations alone would carry in the same solid fully disordered, at high temperature, and isn't the crystal's.", "An elastically stable crystal can still have unstable vibrations.", "The values leave out spin–orbit coupling."], "caution": "The crystal's structure or ground state is in some doubt; see the notes after the results.", "structure": {"cell": {"a": 6.103}, "sites": [["Ti", "4a", 0, 0, 0], ["Ru", "4c", 0.25, 0.25, 0.25], ["Te", "4b", 0.5, 0.5, 0.5]], "relaxed_in": "r²SCAN", "starting_structure": "a calculated one from the Open Quantum Materials Database"}, "values": {"bulk_modulus_GPa": 158, "shear_modulus_GPa": 59.5, "young_modulus_GPa": 159, "poisson_ratio": 0.33, "elastically_stable": true, "elastic_constants_GPa": {"C11": 241, "C12": 117, "C44": 58.0}, "density_g_per_cm3": 8.08, "hydrostatic_bulk_modulus_GPa": 158, "bulk_modulus_bounds_GPa": [158, 158], "shear_modulus_bounds_GPa": [59.4, 59.5], "universal_anisotropy_index": 0.01, "bulk_over_shear_modulus": 2.67, "young_moduli_along_x_y_z_GPa": [164, 164, 164], "linear_compressibilities_along_x_y_z_per_TPa": [2.1, 2.1, 2.1], "longitudinal_sound_speed_km_per_s": 5.42, "transverse_sound_speed_km_per_s": 2.71, "mean_sound_speed_km_per_s": 3.04, "debye_temperature_K": 340, "minimum_lattice_thermal_conductivity_W_per_m_K": 0.85}, "ground_state": {"method": "r²SCAN", "program": "dft", "energy_above_hull_meV_per_atom": 40, "magnetic_order": "none"}, "notes_on_the_results": {"notes": ["The remaining notes are on the crystal's structure and ground state.", "Without spin–orbit coupling, a narrow gap in r²SCAN of a compound of Sb, Te, Hg or Tl can be too wide as well as too narrow."]}, "run_times": {"this_property": ["r²SCAN relaxation in a fixed cell for the elastic constants, 2 runs (3 atoms, 7×7×7 k-mesh, 3 steps): 10 s each on 4 vCPUs (AMD EPYC)."]}}